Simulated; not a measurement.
{"formula": "LiBaB9O15", "space_group": "R-3c", "property": "the gap and the moments in a hybrid functional", "method": {"name": "a hybrid functional, starting from the crystal as relaxed in r²SCAN", "program": "dft", "settings": {"hybrid": "PBE0"}, "run_in": "PBE0", "as_run": ["The DFT code calculated the crystal as relaxed in r²SCAN, with no atom moved, in PBE0, which has 25% exact exchange at every range, with the rest of exchange and correlation from PBE."], "in_general": "Bands and any moments are made self-consistent in the hybrid from the ground state's magnetic order, with atoms held and without spin–orbit coupling. The less a crystal screens, the more exact exchange it needs. In our tests against 125 nonmagnetic solids' measured gaps, HSE06 was mostly nearer where PBE0 gave under 5 eV, which averaged 0.5 too wide. PBE0 was nearer above. Beyond 6.5 eV both fell short. The DFT code gives the levels and the moments, and our own scripts find the band edges among them."}, "notes": ["The DFT code calculated the crystal as relaxed in r²SCAN, with no atom moved, in PBE0, which has 25% exact exchange at every range, with the rest of exchange and correlation from PBE."], "values": {"band_gap_by_PBE0_in_eV": 8.2}, "structure": {"cell": {"a": 11.019, "c": 17.066}, "sites": [["Li", "6a", 0, 0, 0.25], ["Ba", "6b", 0, 0, 0], ["B", "18e", 0.4309, 0, 0.25], ["B", "36f", 0.0652, 0.2688, 0.1888], ["O", "18e", 0.1725, 0, 0.25], ["O", "36f", 0.0158, 0.2686, 0.9723], ["O", "36f", 0.1056, 0.5513, 0.7936]], "relaxed_in": "r²SCAN", "starting_structure": "a measured one from the Crystallography Open Database"}, "notes_on_the_results": {"notes": ["Band gap (PBE0): 8.20 eV, direct, at Γ. r²SCAN's own gap is 6.23 eV, and direct."]}, "run_times": {"this_calculation": ["PBE0 single point with band energies (52 atoms, 3×3×3 k-mesh, bands at 3 k-points): 60 s on 16 vCPUs (AMD EPYC)."]}}